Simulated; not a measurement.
{"formula": "CsNa4Br5", "space_group": "C2/m", "property": "orbital make-up of the electronic states", "method": {"name": "r²SCAN+rVV10, with Löwdin's projections of the states", "program": "our DFT code", "known_error": "In our tests on 61 crystals, our DFT code and VASP agreed within 0.05 eV on a centre and 1 point on a share nine times in ten, but another choice of orbitals often changes a share by 10 to 60% of itself, and typically moves a centre by 0.1 eV, or by 0.3 for an early metal's d and 0.7 for a metal's p."}, "notes": ["Our DFT code projects the states on free atoms' orbitals, made orthogonal by Löwdin's method, and our own script averages over energy, so counts and shares are approximate.", "A shell's centre is the mean energy of the middle 80% of its filled states, over all its element's atoms, and its marks are the means around their 10% and 90% points. Its count includes its share of the bonds, so a formally empty shell has one too.", "Energies are from the valence-band top, and states are counted down to −17 eV. A shell may have gaps between its marks, so its centre is a mean and needn't be a level. Weight in a distant band can pull a mark far out, and the centre too.", "The shares of the highest filled and the lowest empty state are means over any states that are degenerate with them. Those within 0.3 eV can differ, since a flatter band nearby can outweigh that state.", "The empty d shell of Cs isn't projected on, so the other atoms' shares take in part of that weight.", "These states are calculated without spin–orbit coupling, which would split Br 4p and Cs 5p.", "The remaining notes are on the crystal's structure and ground state.", "The gap of a halide in r²SCAN+rVV10 is typically 25 to 35% too narrow, by our tests."], "caution": "Some of these results are doubtful; see the notes after them.", "values": {"filled_shells": {"Cs 5p": {"electrons_per_atom": 6.0, "centre_eV": -6.49, "lower_mark_eV": -6.8, "upper_mark_eV": -6.2}, "Br 4p": {"electrons_per_atom": 5.8, "centre_eV": -0.78, "lower_mark_eV": -1.7, "upper_mark_eV": -0.2}}, "shares_within_0.3_eV_of_the_valence_band_top_percent": {"Br 4p": 98, "the rest": 2}, "shares_within_0.3_eV_of_the_conduction_band_bottom_percent": {"Br 4p": 2, "the rest": 98}, "shares_of_the_highest_filled_state_percent": {"Br 4p": 99, "the rest": 1}, "shares_of_the_lowest_empty_state_percent": {"the rest": 100}}, "structure": {"cell": {"a": 14.057, "b": 4.269, "c": 11.438, "beta": 118.1}, "sites": [["Cs", "2a", 0, 0, 0], ["Na", "4i", 0.1878, 0, 0.7551], ["Na", "4i", 0.4039, 0, 0.5951], ["Br", "2c", 0, 0, 0.5], ["Br", "4i", 0.2074, 0, 0.3288], ["Br", "4i", 0.3903, 0, 0.1462]], "relaxed_in": "r²SCAN+rVV10", "starting_structure": "a calculated one from the Alexandria database"}, "ground_state": {"method": "r²SCAN+rVV10", "program": "our DFT code", "energy_above_hull_meV_per_atom": 54, "magnetic_order": "none"}, "notes_on_the_results": {"notes": ["The highest energy at which Cs 5p holds most of the states is −6.22 eV, and the next band begins 4.20 eV above that.", "The rest of the states lies in shells that aren't named, such as most elements' outer s, or in no orbital, as between the atoms. At the conduction-band bottom it is so large that the named shells are a poor description. Most metals' empty p shells aren't projected on, so their neighbours' counts and shares take in part of that weight."]}, "run_times": {"this_property": ["Our DFT code, r²SCAN+rVV10 single point with density of states (10 atoms, 7×7×7 k-mesh, 14×14×14 k-mesh for the density of states): 85 s on 16 vCPUs (Intel Xeon)."]}}